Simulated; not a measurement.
{"subject": "A step of wet etching: the Si–N bond of Si(CH₂SiH₃)(OH)₂–NHSiH₃, attacked in water by H₂F₃⁻, with 3 further water molecules", "context": "The cluster is a free molecule that stands for one site of SiCN, with no lattice to hold it. The etchant is met in concentrated HF. Clusters and etchants are crossed systematically, so this needn't be a workable etch, and one step's rate isn't a film's etch rate.", "cluster_smiles": "O[Si:1](O)(C[SiH3])[NH:2][SiH3]", "etchant_smiles": "[F-:3].F.F", "numbered_atoms": "1 is the centre, 2 leaves it, and 3 or an atom like it attacks. Protons on N, O, S and halogens are free to move, so the names are of the starting forms.", "total_charge": -1, "method": {"search": "A learned potential (OrbMol-v2), with a correction for the solvent that we fitted to DFT, searched at random for the complexes, intermediates and saddles, with protons passing directly or by way of the other molecules. It kept only paths on which the named etchant breaks the named bond, though a water may bind the centre too, and which leave the cluster's other bonds whole. So an attack by another of the molecules, on another bond or on a capping group may be faster. Most of that search ran on a quicker network that we taught to copy the potential, which then refined the lowest. All structures are closed shells, so no path by way of radicals, or of the solid's own electrons and holes, was searched.", "structures_and_vibrations": "B3LYP-D4 in PySCF, in a C-PCM continuum of water with SMD's radii (but at least 2 Å for metals), then converged the lowest candidates, followed each saddle downhill to both its ends by relaxations in short steps, and gave the vibrations, by differences of its forces. Its basis is def2-SVP on H to F, and def2-TZVP on heavier atoms without the main groups' f functions, with diffuse functions on N, chalcogens and halogens. Every structure, vibration and energy here is from DFT or beyond. ", "energies": "Final energies are single points by PySCF, in the def2-TZVPD basis with density fitting, in SMD's continuum of water at 25 °C, with SMD18's radii for Br and I and at least 2 Å for each metal. Elements past Kr have def2's scalar-relativistic core potentials, and there is no other relativity, no spin–orbit coupling and no counterpoise correction. The second continuum is C-PCM, with 1.2 times the van der Waals radii (1.32 Å for H, and at least 2.4 Å for metals) and no surface tensions. The values in a vacuum are on the same structures. There most ions with two or more negative charges don't bind their last electrons, which only the basis holds in. CCSD(T) is a composite estimate of its basis limit in a vacuum, with ωB97M-V's solvation energy added: Hartree–Fock in quadruple zeta, MP2's correlation extrapolated from triple and quadruple zeta (both by PySCF), and Psi4's DLPNO-CCSD(T) less its local MP2 in triple zeta, with its normal cut-offs, but for a tight one on pairs and looser ones on triples. The bases are jun-cc-pV(n+d)Z for H, B to F and Al to Cl, cc-pwCVnZ for the d block, and aug-cc-pwCVnZ less its highest diffuse shell for the heavier p block, with core potentials from Cu on. The d block's outer cores and the heavier p block's d shells are correlated, and other cores are frozen. On 14 small reactions of ours, the local approximation was 0.014 eV (0.6% of their mean size) from canonical CCSD(T) on average, and at most 0.04 eV (3%), and bound every complex a little too weakly.", "charges_and_bond_orders": "Charges, Wiberg's bond orders (both in intrinsic atomic orbitals) and frontier levels are ωB97M-V's in SMD. Atoms are numbered by their lines in that point's own structure, and angles are in degrees.", "free_energies": "A free energy adds to each method's energy the zero-point and thermal terms of a rigid rotor and harmonic oscillator, with Grimme's free-rotor entropy for soft modes, at 1 mol/L. Each state is the lowest arrangement that was found for it, with no symmetry number or entropy of conformers, so values are for one bond. Changes of conformer and of hydrogen bonds, the moves of protons away from an intermediate's centre or within the reactants' and products' complexes, and a metal's uptake of water are all taken to be fast.", "barriers_and_rates": "The barrier is the largest rise in free energy along the path, from the separate reactants, their complex, or any intermediate that is reached before that rise's top. B3LYP-D4, with estimated thermal terms, judges which minima off the path are so reached. But where such a minimum seemed deep enough to raise the barrier, and its way in lay within about 30 kJ/mol of that top, ωB97M-V at 25 °C settles it for all methods. Every method's barrier is along the path that is lowest by ωB97M-V, which needn't be its own lowest. Rates are Eyring's, with no tunnelling or recrossing. The continuum is that of pure water at 25 °C at every temperature, which is a rough stand-in for a hot or concentrated bath, and its own entropy is counted in the energy. Bringing molecules together costs a gas's entropy here, so a barrier from the separate reactants probably grows too fast with temperature, by roughly 15 kJ/mol in 100 K, and these rates give no reliable activation energy."}, "known_errors": "These calculations missed their check against measurements, in every method. On 31 measured rates of molecules in water, ωB97M-V's barriers are 13 kJ/mol (17%) off on average, which is over a hundredfold in rate. It orders 49 of 53 clearly different pairs of molecules' rates rightly, but its differences are about as far off as the measured ones are large. Against 19 etch rates of Si, Ge and their compounds, each taken as one site's barrier, it's 27 kJ/mol (30%) off, and orders only 16 of 21 clear pairs rightly, so it doesn't predict selectivities. Its 22 activation energies are 30 kJ/mol (51%) too low on average. No molecule tested an oxidation, fluoride's attack on Si, or any bond of Si or Ge but Si–O, and nothing tested HfO₂, ZrO₂, a low-k film or any III–V compound but AlN. For Si–N bonds, ωB97M-V's barriers are 38 kJ/mol (40%) too low on average against six etch rates of silicon nitride, and they wrongly make it faster than silica in dilute HF. In our own tests, three new searches in place of the one, with an earlier and less thorough way of following them up, moved 102 barriers by 4 kJ/mol (6%) on average, 13 of them by over 10, and by at most 26. Converging and vibrating the structures again in a triple-zeta basis on every atom moved 21 smaller cases' barriers by 1.2 kJ/mol (1.4%) on average, and by at most 4. The forces leave out the grid's response. Adding it, on a finer grid, moved 34 structures' free energies by 0.3 kJ/mol on average (0.4% of a typical barrier), and by at most 3.", "separate_reactants": {"about": "The zero of every level is the cluster alone at 1 mol/L, and the etchant together with its waters at 1 mol/L, each in the continuum.", "cluster": {"centre": "Si2", "centre's_charge": 1.8, "centre's_neighbours": [{"atoms": "Si2–N6", "group": "NH(Si), which leaves", "length_ang": 1.714, "bond_order": 0.77, "charge": -1.21, "hydrogen_bonds_accepted": 0}, {"atoms": "Si2–O1", "group": "OH", "length_ang": 1.656, "bond_order": 0.73, "charge": -0.91, "hydrogen_bonds_accepted": 0, "angle_from_the_leaving_atom": 102}, {"atoms": "Si2–O3", "group": "OH", "length_ang": 1.655, "bond_order": 0.76, "charge": -0.91, "hydrogen_bonds_accepted": 0, "angle_from_the_leaving_atom": 111}, {"atoms": "Si2–C4", "group": "CH₂(Si)", "length_ang": 1.851, "bond_order": 0.77, "charge": -1.14, "angle_from_the_leaving_atom": 115}], "highest_filled_eV": -9.756, "lowest_empty_eV": 0.785}, "etchant_with_its_waters": {"molecules": "HF₂⁻ + HF + 3 H₂O", "highest_filled_eV": -11.493}}, "mechanism": "associative: the centre takes a new group, and the bond breaks afterwards", "lowest_path_found": [{"point": "the reactants' complex", "molecules": "Si₃CH₁₂NO₂⁺ + HF₂⁻ + F⁻ + 3 H₂O", "free_energy_at_25_C_kJ_per_mol": {"ωB97M-V": 29.9, "PBE0-D3(BJ)": 26.3, "r²SCAN-D4": 16.4, "LC-ωPBE-D3(BJ)": 33.1, "ωB97M-V in C-PCM": 42.2}, "energy_without_thermal_terms_by_ωB97M-V_kJ_per_mol": -50.5, "centre": "Si2", "centre's_charge": 1.78, "centre's_neighbours": [{"atoms": "Si2–N6", "group": "NH₂(Si), which leaves", "length_ang": 1.85, "bond_order": 0.55, "charge": -0.97, "hydrogen_bonds_accepted": 0}, {"atoms": "Si2–O1", "group": "OH", "length_ang": 1.63, "bond_order": 0.8, "charge": -0.9, "hydrogen_bonds_accepted": 1, "angle_from_the_leaving_atom": 105}, {"atoms": "Si2–O3", "group": "OH", "length_ang": 1.618, "bond_order": 0.84, "charge": -0.94, "hydrogen_bonds_accepted": 0, "angle_from_the_leaving_atom": 105}, {"atoms": "Si2–C4", "group": "CH₂(Si)", "length_ang": 1.834, "bond_order": 0.83, "charge": -1.12, "angle_from_the_leaving_atom": 109}]}, {"point": "saddle 1", "what": "Between the two ends of its descents, Si2–F8 forms.", "unstable_mode_per_cm": "154i", "that_mode_mostly_changes": ["Si2–F8"], "free_energy_at_25_C_kJ_per_mol": {"ωB97M-V": 53.6, "PBE0-D3(BJ)": 59.2, "r²SCAN-D4": 46.0, "LC-ωPBE-D3(BJ)": 61.2, "ωB97M-V in C-PCM": 63.5}, "energy_without_thermal_terms_by_ωB97M-V_kJ_per_mol": -32.0, "centre": "Si2", "centre's_charge": 1.76, "centre's_neighbours": [{"atoms": "Si2–N6", "group": "NH₂(Si), which leaves", "length_ang": 1.885, "bond_order": 0.52, "charge": -0.97, "hydrogen_bonds_accepted": 0}, {"atoms": "Si2–O1", "group": "OH", "length_ang": 1.624, "bond_order": 0.82, "charge": -0.92, "hydrogen_bonds_accepted": 0, "angle_from_the_leaving_atom": 100}, {"atoms": "Si2–O3", "group": "OH", "length_ang": 1.657, "bond_order": 0.74, "charge": -0.86, "hydrogen_bonds_accepted": 1, "angle_from_the_leaving_atom": 92}, {"atoms": "Si2–C4", "group": "CH₂(Si)", "length_ang": 1.846, "bond_order": 0.81, "charge": -1.11, "angle_from_the_leaving_atom": 103}, {"atoms": "Si2–F8", "group": "F", "length_ang": 2.322, "bond_order": 0.17, "charge": -0.63, "hydrogen_bonds_accepted": 1, "angle_from_the_leaving_atom": 170}]}, {"point": "intermediate 1", "what": "an adduct", "molecules": "Si₃CH₁₂NO₂F + HF₂⁻ + 3 H₂O", "free_energy_at_25_C_kJ_per_mol": {"ωB97M-V": -3.5, "PBE0-D3(BJ)": 6.1, "r²SCAN-D4": -4.5, "LC-ωPBE-D3(BJ)": 5.3, "ωB97M-V in C-PCM": 7.2}, "energy_without_thermal_terms_by_ωB97M-V_kJ_per_mol": -81.4, "centre": "Si2", "centre's_charge": 1.8, "centre's_neighbours": [{"atoms": "Si2–N6", "group": "NH₂(Si), which leaves", "length_ang": 2.104, "bond_order": 0.35, "charge": -0.95, "hydrogen_bonds_accepted": 0}, {"atoms": "Si2–O1", "group": "OH", "length_ang": 1.68, "bond_order": 0.7, "charge": -0.87, "hydrogen_bonds_accepted": 1, "angle_from_the_leaving_atom": 83}, {"atoms": "Si2–O3", "group": "OH", "length_ang": 1.668, "bond_order": 0.72, "charge": -0.88, "hydrogen_bonds_accepted": 1, "angle_from_the_leaving_atom": 88}, {"atoms": "Si2–C4", "group": "CH₂(Si)", "length_ang": 1.871, "bond_order": 0.76, "charge": -1.11, "angle_from_the_leaving_atom": 90}, {"atoms": "Si2–F8", "group": "F", "length_ang": 1.702, "bond_order": 0.51, "charge": -0.65, "hydrogen_bonds_accepted": 0, "angle_from_the_leaving_atom": 176}]}, {"point": "saddle 2", "what": "Between the two ends of its descents, Si2–N6 breaks.", "unstable_mode_per_cm": "121i", "that_mode_mostly_changes": ["Si2–N6"], "free_energy_at_25_C_kJ_per_mol": {"ωB97M-V": -5.3, "PBE0-D3(BJ)": 7.8, "r²SCAN-D4": -5.4, "LC-ωPBE-D3(BJ)": 7.3, "ωB97M-V in C-PCM": 10.3}, "energy_without_thermal_terms_by_ωB97M-V_kJ_per_mol": -84.7, "note": "By ωB97M-V, with the thermal terms, it lies under a neighbouring minimum, and so is no barrier from that side.", "centre": "Si2", "centre's_charge": 1.84, "centre's_neighbours": [{"atoms": "Si2–N6", "group": "NH₂(Si), which leaves", "length_ang": 2.418, "bond_order": 0.2, "charge": -0.97, "hydrogen_bonds_accepted": 0}, {"atoms": "Si2–O1", "group": "OH", "length_ang": 1.673, "bond_order": 0.69, "charge": -0.88, "hydrogen_bonds_accepted": 1, "angle_from_the_leaving_atom": 78}, {"atoms": "Si2–O3", "group": "OH", "length_ang": 1.638, "bond_order": 0.79, "charge": -0.92, "hydrogen_bonds_accepted": 0, "angle_from_the_leaving_atom": 86}, {"atoms": "Si2–C4", "group": "CH₂(Si)", "length_ang": 1.86, "bond_order": 0.77, "charge": -1.12, "angle_from_the_leaving_atom": 85}, {"atoms": "Si2–F8", "group": "F", "length_ang": 1.67, "bond_order": 0.55, "charge": -0.63, "hydrogen_bonds_accepted": 0, "angle_from_the_leaving_atom": 174}]}, {"point": "the products' complex", "molecules": "Si₂CH₇O₂F + SiH₆N⁺ + 2 F⁻ + 3 H₂O", "free_energy_at_25_C_kJ_per_mol": {"ωB97M-V": -37.3, "PBE0-D3(BJ)": -35.9, "r²SCAN-D4": -49.4, "LC-ωPBE-D3(BJ)": -29.9, "ωB97M-V in C-PCM": -25.5}, "energy_without_thermal_terms_by_ωB97M-V_kJ_per_mol": -116.2, "centre": "Si2", "centre's_charge": 1.87, "centre's_neighbours": [{"atoms": "Si2–N6", "group": "NH₃(Si), which leaves", "length_ang": 4.06, "bond_order": 0, "charge": -0.83, "hydrogen_bonds_accepted": 0}, {"atoms": "Si2–O1", "group": "OH", "length_ang": 1.631, "bond_order": 0.77, "charge": -0.93, "hydrogen_bonds_accepted": 1}, {"atoms": "Si2–O3", "group": "OH", "length_ang": 1.623, "bond_order": 0.81, "charge": -0.95, "hydrogen_bonds_accepted": 0}, {"atoms": "Si2–C4", "group": "CH₂(Si)", "length_ang": 1.84, "bond_order": 0.79, "charge": -1.14}, {"atoms": "Si2–F9", "group": "F", "length_ang": 1.633, "bond_order": 0.61, "charge": -0.59, "hydrogen_bonds_accepted": 0}]}], "barrier": {"at_25_C_kJ_per_mol": {"ωB97M-V": 53.6, "PBE0-D3(BJ)": 59.2, "r²SCAN-D4": 46.0, "LC-ωPBE-D3(BJ)": 61.2, "ωB97M-V in C-PCM": 63.5}, "range_over_the_methods_kJ_per_mol": 17.5, "that_range_as_percent_of_ωB97M-V's_barrier": 33, "by_ωB97M-V_it_runs": "from the separate reactants to saddle 1", "its_parts_by_ωB97M-V_kJ_per_mol": {"energy_in_a_vacuum": -41.6, "the_continuum": 9.6, "zero_point_energy": 22.5, "thermal_enthalpy": -5.1, "minus_T_times_entropy": 68.2}, "the_same_rise_by_the_structures'_B3LYP-D4_kJ_per_mol": 58.4}, "rates": [{"celsius": 25, "barrier_by_ωB97M-V_kJ_per_mol": 53.6, "log10_of_the_rate_per_second_with_1_mol_per_L_of_etchant": {"ωB97M-V": 3.4, "PBE0-D3(BJ)": 2.4, "r²SCAN-D4": 4.7, "LC-ωPBE-D3(BJ)": 2.1, "ωB97M-V in C-PCM": 1.7}, "log10_of_the_dilute_rate_constant_from_the_separate_reactants_by_ωB97M-V_L_per_mol_s": 3.4}, {"celsius": 80, "barrier_by_ωB97M-V_kJ_per_mol": 66.0, "log10_of_the_rate_per_second_with_1_mol_per_L_of_etchant": {"ωB97M-V": 3.1, "PBE0-D3(BJ)": 2.3, "r²SCAN-D4": 4.2, "LC-ωPBE-D3(BJ)": 2.0, "ωB97M-V in C-PCM": 1.6}}], "net_reaction": {"about": "That bond's reaction with the neutral reagent, between separate molecules in the continuum with no explicit water, each at 1 mol/L but for water, which is pure. Against eight measured equilibria, ωB97M-V's net reactions are 28 kJ/mol (109%) too favourable for the four in which HF replaces a borate's OH, and 6 (47%) off on average for the rest. Against the NBS tables (Wagman et al., J. Phys. Chem. Ref. Data 11, Suppl. 2, 1982), ωB97M-V in SMD hydrates a lone HF 14 kJ/mol (43%) too weakly, and a water 4 kJ/mol (16%) too strongly, which by itself makes the side with HF too high.", "smiles": "F + O[Si](O)(C[SiH3])N[SiH3] >> N[SiH3] + O[Si](O)(F)C[SiH3]", "free_energy_at_25_C_kJ_per_mol": {"ωB97M-V": -76.6, "PBE0-D3(BJ)": -71.6, "r²SCAN-D4": -81.1, "LC-ωPBE-D3(BJ)": -70.3, "CCSD(T)": -75.4, "ωB97M-V in C-PCM": -78.3}, "energy_without_thermal_terms_by_ωB97M-V_kJ_per_mol": -68.1}, "other_saddles_or_held_points": {"about": "These are the structures' own B3LYP-D4 energies, with no thermal terms, above the reactants' complex. None is on the paths above.", "list": [{"between": ["an adduct", "an adduct"], "is_a_saddle": true, "energy_kJ_per_mol": 40.2, "changing_bonds_ang": ["O–H 1.24", "O–H 1.18"]}, {"between": ["an adduct", "an adduct"], "is_a_saddle": true, "energy_kJ_per_mol": 48.9, "changing_bonds_ang": ["N–H 1.37", "F–H 1.34", "O–H 1.16", "O–H 1.07"]}, {"between": ["intermediate 1", "an adduct"], "is_a_saddle": true, "energy_kJ_per_mol": 54.6, "changing_bonds_ang": ["N–H 1.30", "F–H 1.37", "O–H 1.22", "O–H 1.06"]}, {"between": ["an adduct", "a side reaction's product"], "is_a_saddle": true, "energy_kJ_per_mol": 56.2, "changing_bonds_ang": ["Si–F 2.32", "Si–F 2.50"]}, {"between": ["the reactants' complex", "an adduct"], "is_a_saddle": true, "energy_kJ_per_mol": 59.5, "changing_bonds_ang": ["Si–F 2.27"]}]}, "starts_in_the_search": 9652, "series": ["Si(OH)₂R–NHSiH₃, in which what changes is the group R on the centre", "Si(CH₂SiH₃)(OH)₂–NHSiH₃ with each etchant"], "structures_ang": {"the separate cluster": ["O 1.724 0.617 -0.516", "Si 0.727 -0.699 -0.399", "O 1.477 -2.098 -0.866", "C -0.741 -0.536 -1.515", "Si -1.819 0.973 -1.259", "N 0.370 -0.731 1.277", "Si 0.544 0.531 2.450", "H 1.904 0.996 -1.389", "H 2.237 -2.396 -0.343", "H -1.373 -1.432 -1.381", "H -0.397 -0.545 -2.565", "H -2.964 0.970 -2.208", "H -1.047 2.224 -1.479", "H -2.369 1.009 0.122", "H -0.027 -1.601 1.632", "H 0.018 1.818 1.931", "H -0.223 0.139 3.658", "H 1.958 0.762 2.850"], "the reactants' complex": ["O -1.047 -0.740 0.928", "Si 0.313 0.160 0.922", "O 1.660 -0.668 1.263", "C 0.113 1.644 1.981", "Si -0.324 1.338 3.785", "N 0.526 0.700 -0.834", "Si 1.348 2.273 -1.229", "F 1.858 -2.816 -0.004", "F -0.940 -1.890 -2.925", "F -1.650 0.250 -2.534", "O 1.734 -1.411 -2.219", "O -0.743 -2.992 -0.394", "O -3.306 0.417 -0.355", "H -1.017 -1.628 0.446", "H 1.801 -1.564 0.789", "H 1.051 2.227 1.962", "H -0.678 2.282 1.550", "H 0.693 0.471 4.431", "H -0.377 2.628 4.516", "H -1.648 0.676 3.896", "H 1.063 -0.070 -1.332", "H 0.428 3.353 -0.830", "H 2.603 2.297 -0.453", "H 1.594 2.259 -2.683", "H 0.877 -1.682 -2.607", "H -0.394 0.674 -1.332", "H 1.859 -2.020 -1.444", "H -1.305 -0.844 -2.747", "H -0.855 -2.697 -1.322", "H 0.242 -3.053 -0.267", "H -2.831 0.398 -1.212", "H -2.646 0.028 0.253"], "saddle 1": ["O -0.217 0.839 1.214", "Si -0.776 0.123 -0.132", "O 0.068 0.172 -1.557", "C -2.616 -0.011 -0.190", "Si -3.492 0.437 1.406", "N -0.245 -1.656 0.197", "Si -0.350 -2.858 -1.156", "F -1.135 2.310 -0.821", "F 2.325 -1.734 0.799", "F 0.784 3.547 -0.524", "O 2.865 -0.317 -1.362", "O 3.124 2.138 -0.052", "O 2.261 0.529 2.069", "H 0.718 0.712 1.558", "H -0.073 0.994 -2.053", "H -3.006 0.640 -0.987", "H -2.902 -1.044 -0.448", "H -3.268 1.859 1.768", "H -4.957 0.224 1.260", "H -3.018 -0.416 2.526", "H 0.782 -1.664 0.508", "H -1.580 -2.585 -1.924", "H 0.861 -2.700 -1.978", "H -0.404 -4.196 -0.530", "H -0.764 -2.003 1.015", "H -0.113 2.978 -0.648", "H 2.761 -0.894 -0.560", "H 1.937 -0.156 -1.625", "H 3.079 1.318 -0.600", "H 2.297 2.625 -0.253", "H 2.384 -0.367 1.649", "H 2.672 1.156 1.430"], "intermediate 1": ["O 1.715 -0.497 -0.806", "Si 0.903 0.709 0.036", "O -0.742 0.870 -0.192", "C 1.718 1.677 1.414", "Si 0.560 2.879 2.262", "N 0.502 -0.854 1.386", "Si 1.827 -2.023 1.687", "F 1.223 1.885 -1.150", "F -2.350 -2.437 -1.382", "F -2.251 -1.206 0.537", "O 0.315 -2.635 -2.070", "O -2.857 -0.694 -3.466", "O -1.825 1.740 -2.532", "H 2.191 -0.172 -1.586", "H -1.352 0.174 0.141", "H 2.544 2.270 0.986", "H 2.152 1.034 2.195", "H -0.031 3.838 1.292", "H -0.554 2.156 2.931", "H 1.276 3.666 3.301", "H -0.341 -1.351 1.060", "H 1.590 -2.654 3.008", "H 1.797 -3.050 0.631", "H 3.110 -1.294 1.720", "H 0.202 -0.423 2.268", "H -2.319 -1.830 -0.417", "H -0.628 -2.563 -1.819", "H 0.761 -1.904 -1.596", "H -2.689 -1.318 -2.730", "H -2.508 0.168 -3.144", "H -2.529 2.361 -2.292", "H -1.412 1.479 -1.671"], "saddle 2": ["O 1.260 0.633 -1.625", "Si 0.425 1.878 -0.883", "O -1.188 1.964 -1.152", "C 1.177 2.642 0.637", "Si 2.869 1.996 1.116", "N -0.095 0.001 0.550", "Si -1.008 0.235 2.041", "F 0.844 3.062 -1.984", "F -2.477 -1.841 -1.463", "F -2.952 0.125 -0.396", "O 0.909 -3.421 -0.329", "O 0.082 -1.778 -2.469", "O -1.782 -3.516 0.541", "H 1.768 0.916 -2.402", "H -1.814 1.284 -0.816", "H 0.514 2.546 1.511", "H 1.285 3.724 0.448", "H 3.394 2.727 2.299", "H 2.815 0.551 1.459", "H 3.835 2.171 0.000", "H 0.828 -0.404 0.729", "H -1.860 1.439 1.938", "H -1.846 -0.945 2.367", "H -0.009 0.443 3.116", "H -0.555 -0.644 -0.095", "H -2.744 -0.822 -0.920", "H 0.023 -3.507 0.086", "H 0.725 -2.858 -1.114", "H 0.459 -0.911 -2.203", "H -0.853 -1.754 -2.170", "H -1.941 -3.022 1.359", "H -2.088 -2.914 -0.177"], "the products' complex": ["O -0.420 -0.256 -1.444", "Si -1.123 -1.480 -0.627", "O -0.297 -1.942 0.692", "C -1.406 -2.930 -1.724", "Si 0.100 -3.699 -2.536", "N -1.226 1.770 1.805", "Si -0.863 3.231 2.814", "F 0.471 -0.161 2.304", "F -2.565 -0.904 -0.121", "F -0.855 2.105 -0.788", "O 1.549 3.124 -0.212", "O 2.354 -0.352 -1.536", "O 2.570 0.803 1.006", "H -0.602 0.719 -1.187", "H 0.660 2.792 -0.480", "H -1.911 -3.716 -1.135", "H -2.103 -2.628 -2.525", "H 1.074 -4.167 -1.516", "H 0.786 -2.719 -3.417", "H -0.300 -4.866 -3.364", "H -1.112 1.946 0.760", "H -1.585 4.368 2.211", "H -1.347 2.932 4.176", "H 0.599 3.409 2.772", "H 2.598 -1.286 -1.625", "H 0.023 -1.245 1.354", "H -2.185 1.426 1.941", "H 1.944 2.361 0.267", "H 1.803 0.432 1.512", "H 1.369 -0.344 -1.571", "H 2.565 0.316 0.152", "H -0.565 0.962 2.042"]}, "run_times": ["search by a learned potential (OrbMol-v2) plus a model of solvation (32 atoms): 928 s on 32 vCPUs (AMD EPYC).", "convergence of saddles, with the descents to their ends, by B3LYP-D4 in C-PCM water, in PySCF, 6 runs (32 atoms): 587 to 1,375 s each on 16 vCPUs (AMD EPYC, Intel Xeon).", "relaxation of the lowest candidates by B3LYP-D4 in C-PCM water, in PySCF, 3 runs (32 atoms): 427 to 677 s each on 16 vCPUs (AMD EPYC).", "vibrations by B3LYP-D4 in C-PCM water, in PySCF, 5 runs (32 atoms): 756 to 1,167 s each on 32 vCPUs (AMD EPYC, Intel Xeon).", "def2-TZVPD single points in PySCF, in four functionals in SMD water, and in ωB97M-V also in C-PCM and a vacuum, 7 runs (32 atoms): 705 to 937 s each on 8 vCPUs (AMD EPYC, Intel Xeon).", "search by a learned potential (OrbMol-v2) plus a model of solvation, 3 runs (13 to 18 atoms): 39 to 416 s each on 16 vCPUs (AMD EPYC).", "relaxation of the lowest candidates by B3LYP-D4 in C-PCM water, in PySCF (18 atoms): 223 s on 8 vCPUs (AMD EPYC).", "vibrations by B3LYP-D4 in C-PCM water, in PySCF (18 atoms): 230 s on 16 vCPUs (Intel Xeon).", "relaxation of the lowest candidates by B3LYP-D4 in C-PCM water, in PySCF, 4 runs (2 to 14 atoms): 12 to 165 s each on 4 vCPUs (AMD EPYC).", "vibrations by B3LYP-D4 in C-PCM water, in PySCF, 4 runs (2 to 14 atoms): 7 to 311 s each on 4 vCPUs (AMD EPYC).", "search by a learned potential (OrbMol-v2) plus a model of solvation, 2 runs (2 to 7 atoms): 11 to 22 s each on 4 vCPUs (AMD EPYC).", "def2-TZVPD single points in PySCF, in four functionals in SMD water, and in ωB97M-V also in C-PCM and a vacuum, 5 runs (2 to 18 atoms): 11 to 272 s each on 4 vCPUs (AMD EPYC, Intel Xeon)."]}